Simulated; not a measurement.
{"formula": "C8H4ClN2OTl", "space_group": "P2_1/c", "property": "spin–orbit splittings at the band edges", "method": {"name": "r²SCAN with spin–orbit coupling", "program": "dft", "known_error": "In our tests on 11 semiconductors with no atom heavier than tellurium, r²SCAN's split-off energies were typically 5% under the measured ones (in Carrier and Wei, arXiv:cond-mat/0403409), while its gaps are usually too narrow, and its spin splittings have had only one test against measurement (Sakano et al., arXiv:1205.3005)."}, "notes": ["The bands, and so the gap, were made self-consistent with spin–orbit coupling, with no atom moved.", "The crystal has an inversion, which with time reversal keeps every level twofold, so no band's spins are split.", "Coordinates of k are in the reciprocal axes of the conventional cell.", "The remaining notes are on the crystal's structure and ground state.", "The gap in r²SCAN+rVV10 is typically 20 to 30% too narrow, by our tests."], "structure": {"cell": {"a": 3.709, "b": 10.909, "c": 20.762, "beta": 95.99}, "sites": [["Tl", "4e", 0.2455, 0.1208, 0.4272], ["C", "4e", 0.0215, 0.2302, 0.5965], ["C", "4e", 0.12, 0.1446, 0.1175], ["C", "4e", 0.1393, 0.106, 0.182], ["C", "4e", 0.1824, 0.1265, 0.6293], ["C", "4e", 0.2045, 0.059, 0.0713], ["C", "4e", 0.243, 0.5121, 0.7003], ["C", "4e", 0.3032, 0.5599, 0.5886], ["C", "4e", 0.3262, 0.595, 0.6533], ["O", "4e", 0.2483, 0.5994, 0.9776], ["N", "4e", 0.1902, 0.7131, 0.9574], ["N", "4e", 0.3123, 0.0355, 0.6494], ["H", "4e", 0.1966, 0.0887, 0.0214], ["H", "4e", 0.2586, 0.5379, 0.7508], ["H", "4e", 0.3647, 0.6243, 0.5515], ["H", "4e", 0.4128, 0.6868, 0.6679], ["Cl", "4e", 0.0223, 0.2064, 0.2414]], "relaxed_in": "r²SCAN+rVV10", "starting_structure": "a measured one from the Crystallography Open Database"}, "values": {"r²SCAN_gap_without_the_coupling_eV": 2.56, "r²SCAN_gap_with_the_coupling_eV": 2.56, "valence_top_at": "zone-boundary point k = (0.5, 0.5, −0.5)", "conduction_bottom_at": "zone-boundary point k = (0, 0.5, 0.5)", "valence_spin_splitting_meV": 0, "valence_spin_splitting_coefficient_α_eV_Å": 0, "conduction_spin_splitting_meV": 0, "conduction_spin_splitting_coefficient_α_eV_Å": 0}, "ground_state": {"method": "r²SCAN+rVV10", "program": "dft", "energy_above_hull_meV_per_atom": 450, "magnetic_order": "none"}, "notes_on_the_results": {"notes": ["Without the coupling, neither edge is a threefold level that lies clear of the other bands, so no split-off energy is given.", "The remaining notes are on the crystal's structure and ground state.", "Its volume ends 5% smaller than in the measured structure from which it began. The calculation leaves out thermal and zero-point expansion."]}, "run_times": {"this_property": ["r²SCAN single point, 2 runs (68 atoms): 9 s (12 k-points) and 18 s (54 k-points) on 16 vCPUs (AMD EPYC).", "r²SCAN single point with band energies, 2 runs (68 atoms, 12 k-points): 24 s (bands at 33 k-points) and 31 s (bands at 44 k-points) on 16 vCPUs (AMD EPYC).", "r²SCAN+SOC single point with band energies (68 atoms, 12 k-points, with a search for the band edges over many further k-points): 42 s on 16 vCPUs (AMD EPYC).", "Together these used 33 vCPU-minutes."]}}